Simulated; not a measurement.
{"series": "Guests making the same hops into vacancies of amorphous Ti₃₅Al₁₅N₅₀, in which only the guest changes", "guest": "Hf", "host": "amorphous Ti₃₅Al₁₅N₅₀", "what": "One Hf atom on a site of Ti, hopping into a vacancy of that site's element beside it. A real glass needn't diffuse by vacancies, which can close up, above all when it's warm.", "method": "Plane-wave PAW DFT in our DFT code, in neutral cells at the host's own lattice, with a Gaussian smearing of 0.1 eV and no vibrational terms. r²SCAN relaxed the atoms to about 0.025 eV/Å, and ran climbing-image elastic bands to 0.06, at the one k-point (¼, ¼, ¼) and without the program's default test that a top has only one unstable direction. Its energies are single points with a search for lower electronic states, on a shifted 2×2×2 mesh, with a smooth cutoff centred on 510 eV, and are extrapolated to no smearing. PBEsol and RPBE have the same structures, scaled to the host's volume in that functional, with no relaxation or search of their own, so a very low barrier can come out negative. They start from r²SCAN's state, or for a foreign guest from V to Ni afresh, with a moment on it.", "search": "The learned potential PET-MAD-S 1.6 tried 24 random vacancies, each with up to three of its nearest like atoms. 23 stayed open at both ends of a hop with a barrier, and each took its easiest such hop. r²SCAN ran 12 of them for the host's own atom, and these are among those that it confirmed. So they aren't a fair sample of all its sites, and probably favour that atom over a guest. A guest starts from that atom's band. The potential also relaxed three bowed paths for it, and r²SCAN ran the lowest that went another way, if that was about as low. Other neighbours' hops, and the vacancy's way back round the guest, weren't tried.", "definitions": "The substitution energy is that of exchanging a host atom for the guest, with both elements as reservoirs. It and the binding count from any lower state to which the host relaxed once its atom was put back (host_settled_by_eV). A vacancy's formation energy is against its own element too. The binding is positive where the guest makes the vacancy cheaper to form. The barrier is the path's top over its start. The activation over the host's own atom is the guest's barrier, less that atom's on the same hop and less the binding. An element's reference is its crystal, relaxed in each functional: hexagonal close-packed Hf; hexagonal close-packed Ti. A rate is (kT/h) exp(−barrier/kT), with that prefactor assumed, for a guest that is already at the start. It ignores the hop back, and so is no rate of diffusion. Neighbours lie within 0.45 Å of the sum of the two covalent radii. Charges and volumes are Bader's, and are null where the program warned of unstable basins at or beside the guest, and for Be, whose charges proved erratic. Moments are Hirshfeld's, and in a host that is otherwise no magnet a small one on the cell alone may be an artefact. atoms_near lists those within 3.6 Å of the guest, by their x, y and z from it in Å. band is at the one k-point, and gives each image's distance of the guest from its start in Å, and its energy in eV. Of the other bands, an unfinished one was usually stopped as too high, so its top is no saddle, and one to no well ends under 0.05 eV below its top. band's_warnings are the program's own codes. estimated_change_at_a_relaxed_volume_eV comes from the pressures and the bulk modulus, and isn't included in any value.", "lab_check": "This sort of host hasn't been checked. In metallic glasses, changes between guests in the main method's mean activation over the host's own atom missed those in measured activation energies of diffusion by 105% of their size.", "known_errors": "Sites differ, and one guest's barriers in one host scatter by a median 60% of their mean. A missed path leaves a barrier too high. Twice as many bowed paths from another seed moved 48 barriers by a mean of 0.000 eV (0.0% of their mean size). Going from the one k-point to the mesh moved 1309 barriers of voids and vacancies by a mean of 0.05 eV (5% of their mean size), and a 3×3×3 mesh then moved 16 voids' barriers by a mean of 0.02 eV (1% of their mean size). VASP's r²SCAN, on the same structures, differed from 23 barriers by a mean of 0.005 eV (0.5% of their mean size). The test of a top's order left 13 voids' barriers unchanged, 12 of them in metallic glasses. Three more, in trial cells of nitrides, gave no comparison, as the repeat found a lower start. No larger cell was tried.", "the_host": {"cells": "3 periodic cells with no surface, chosen from four or five for a low energy and no strong Bragg peak, though so small a cell can be partly ordered or demixed. Learned potentials quenched them from the melt (NEP89, under 1 GPa, at about 400 K/ps; PET-MAD-S 1.6 at about 200 K/ps), with springs to keep hot anions from pairing. The learned PET-MAD-S 1.6 annealed each briefly and kept whichever of 430 or more local disturbances, swaps of unlike atoms among them, lowered it, and r²SCAN relaxed it to about zero stress. Such a glass can still settle further, and a deposited film can be more porous, less pure or crystalline.", "atoms_in_a_cell": {"Al": 18, "N": 60, "Ti": 42}, "in_r²SCAN_without_spin": {"density_g_cm3": 4.16, "one_cell's_rough_bulk_modulus_GPa": 170, "states_at_the_Fermi_level_per_eV_and_atom": 0.29, "mean_Bader_charges_e": {"Al": 2.34, "N": -1.94, "Ti": 1.77}}}, "over_the_hops": {"on_Ti_sites": {"substitution_energy_eV": {"count": 4, "mean": {"r²SCAN": 0.0, "PBEsol": -0.01, "RPBE": 0.03}, "r²SCAN's_range": [-0.38, 0.27], "r²SCAN's_standard_error": 0.16, "methods'_agreement_beyond_0.05_eV": {"on_each_member's_sign": {"agree": 4, "disagree": 0}, "on_each_pair's_order": {"agree": 5, "disagree": 0, "too_close_to_tell": 1}}}, "activation_over_the_host's_own_atom_eV": {"count": 2, "mean": {"r²SCAN": -0.48, "PBEsol": -0.45, "RPBE": -0.43}, "r²SCAN's_range": [-0.64, -0.32], "r²SCAN's_standard_error": 0.16, "methods'_agreement_beyond_0.05_eV": {"on_each_member's_sign": {"agree": 2, "disagree": 0}, "on_each_pair's_order": {"agree": 1, "disagree": 0}}}}}, "hops": [{"hop": 1, "cell": 1, "between_sites_of": "Ti", "no_barrier": "The guest hardly rests at its start, as its path rises by under 0.05 eV, on the band or in the single points.", "no_binding": "The pair falls from its start with hardly any barrier, so that is no resting place.", "substitution_energy_eV": {"r²SCAN": 0.27, "PBEsol": 0.2, "RPBE": 0.29}, "barrier_of_the_host's_own_atom_eV": {"r²SCAN": 0.31, "PBEsol": 0.4, "RPBE": 0.37}, "vacancy's_formation_energy_with_no_guest_eV": {"r²SCAN": 3.22, "RPBE": 2.9}, "in_r²SCAN": {"with_no_vacancy": {"distance_from_the_site_Å": 0.3, "neighbours": {"Al": {"count": 1, "shortest_Å": 3.07, "mean_Å": 3.07}, "N": {"count": 4, "shortest_Å": 2.09, "mean_Å": 2.16}, "Ti": {"count": 8, "shortest_Å": 2.9, "mean_Å": 3.11}}, "charge_e": 1.84, "volume_Å³": 14.6, "moment_μB": 0.0}, "at_the_start": {"neighbours": {"Al": {"count": 1, "shortest_Å": 3.18, "mean_Å": 3.18}, "N": {"count": 4, "shortest_Å": 2.07, "mean_Å": 2.15}, "Ti": {"count": 8, "shortest_Å": 2.97, "mean_Å": 3.28}}, "charge_e": 2.15, "volume_Å³": 13.8, "moment_μB": 0.0, "cell's_moment_μB": 0.4, "atoms_near": "N 0.08 1.61 1.30; N 2.05 -0.35 0.54; N -0.67 -1.66 -1.19; N -0.43 -1.17 1.82; Ti -1.11 -2.69 0.63; N -2.87 0.54 -0.58; Ti 2.03 1.55 1.60; Ti 1.56 -1.43 2.17; Ti -0.31 0.48 2.99; Al -0.24 -1.06 -2.99; N 0.79 0.47 -3.08; Ti 3.12 0.85 -0.68; Ti 0.98 2.33 -2.21; N -1.03 2.59 -2.00; Al -2.32 1.14 -2.47; Al -2.50 -1.76 -1.89"}}}, {"hop": 2, "cell": 1, "between_sites_of": "Ti", "no_binding": "Beside the vacancy the guest led to an arrangement that is lower for the host's own atom too, and that gain would count as binding.", "doubts": ["Some of these results are doubtful; see the notes after them."], "substitution_energy_eV": {"r²SCAN": -0.38, "PBEsol": -0.32, "RPBE": -0.33}, "barrier_of_the_host's_own_atom_eV": {"r²SCAN": 0.92, "PBEsol": 0.98, "RPBE": 0.81}, "host_settled_by_eV": {"r²SCAN": 0.12}, "in_r²SCAN": {"with_no_vacancy": {"distance_from_the_site_Å": 0.1, "neighbours": {"Al": {"count": 2, "shortest_Å": 2.69, "mean_Å": 2.84}, "N": {"count": 4, "shortest_Å": 2.09, "mean_Å": 2.16}, "Ti": {"count": 8, "shortest_Å": 3.02, "mean_Å": 3.4}}, "charge_e": 1.94, "volume_Å³": 14.0, "moment_μB": 0.0, "cell's_moment_μB": 0.7}, "at_the_start": {"neighbours": {"Al": {"count": 3, "shortest_Å": 2.72, "mean_Å": 3.1}, "N": {"count": 3, "shortest_Å": 2.03, "mean_Å": 2.06}, "Ti": {"count": 8, "shortest_Å": 2.94, "mean_Å": 3.45}}, "charge_e": 1.87, "volume_Å³": 15.5, "moment_μB": 0.0, "cell's_moment_μB": 0.1, "atoms_near": "N -1.12 1.56 0.67; N 1.52 0.15 1.35; N 0.00 0.83 -1.94; Al -1.17 -2.39 -0.56; Ti -0.52 2.65 -1.16; Ti -1.48 0.91 2.73; Al 3.08 -0.71 0.76; Ti -0.34 -0.78 -3.15; Al -2.93 1.58 0.16; N -0.66 -0.75 3.25; Ti 1.49 -2.80 -1.53; N 1.84 2.96 0.87; N 2.80 -2.25 -0.23"}, "at_the_top": {"neighbours": {"Al": {"count": 3, "shortest_Å": 2.72, "mean_Å": 2.94}, "N": {"count": 5, "shortest_Å": 2.08, "mean_Å": 2.42}, "Ti": {"count": 5, "shortest_Å": 2.81, "mean_Å": 3.13}}, "charge_e": 1.8, "volume_Å³": 15.0, "moment_μB": 0.0, "atoms_near": "N -1.17 1.13 -1.30; N 1.33 -1.64 0.55; N 0.43 0.48 2.16; N 0.44 -1.31 -2.33; Al 2.07 -0.40 1.72; Ti 0.28 -2.70 -0.73; Al -2.14 -1.83 0.49; N 1.44 2.07 -1.41; Ti -1.50 -0.66 -2.47; N -2.13 1.90 1.44; Ti -1.34 0.82 2.81; Al 2.04 2.48 0.42; Ti -1.55 2.83 -0.34; Ti -0.14 2.21 -2.62; N 3.15 0.97 1.00"}, "moving_most_across_the_top": "the guest", "at_the_end": {"neighbours": {"Al": {"count": 4, "shortest_Å": 2.92, "mean_Å": 3.12}, "N": {"count": 6, "shortest_Å": 2.0, "mean_Å": 2.33}, "Ti": {"count": 4, "shortest_Å": 2.92, "mean_Å": 3.09}}, "charge_e": 2.25, "volume_Å³": 12.1, "moment_μB": 0.1, "cell's_moment_μB": 2.0}, "jump_Å": 3.17, "neighbours_left_behind": 10, "other_atoms_that_moved_over_1_Å": ["Ti 1.3", "N 1.0"], "band": [[0.0, 0.0], [0.1, 0.09], [0.3, 0.24], [0.4, 0.43], [0.8, 0.97], [1.3, 1.45], [1.9, 0.94], [2.4, 0.53], [2.8, 0.3], [3.2, 0.12]], "moved_with_spin": false, "rise_in_the_cell's_pressure_from_start_to_top_GPa": 0.51, "estimated_change_at_a_relaxed_volume_eV": {"barrier": -0.01}}, "notes_on_the_results": {"doubts": ["At the start, a host atom lies over 1 Å from its place in the hop of the host's own atom."]}}, {"hop": 3, "cell": 2, "between_sites_of": "Ti", "substitution_energy_eV": {"r²SCAN": 0.25, "PBEsol": 0.27, "RPBE": 0.27}, "activation_over_the_host's_own_atom_eV": {"r²SCAN": -0.32, "PBEsol": -0.36, "RPBE": -0.27}, "barrier_of_the_host's_own_atom_eV": {"r²SCAN": 0.62, "PBEsol": 0.72, "RPBE": 0.52}, "vacancy's_formation_energy_with_no_guest_eV": {"r²SCAN": 2.84, "PBEsol": 3.07, "RPBE": 2.36}, "in_r²SCAN": {"with_no_vacancy": {"distance_from_the_site_Å": 0.5, "neighbours": {"Al": {"count": 1, "shortest_Å": 2.98, "mean_Å": 2.98}, "N": {"count": 7, "shortest_Å": 2.11, "mean_Å": 2.31}, "Ti": {"count": 7, "shortest_Å": 2.66, "mean_Å": 2.99}}, "charge_e": 2.19, "volume_Å³": 11.1, "moment_μB": 0.0}, "at_the_start": {"neighbours": {"Al": {"count": 1, "shortest_Å": 3.15, "mean_Å": 3.15}, "N": {"count": 6, "shortest_Å": 2.04, "mean_Å": 2.2}, "Ti": {"count": 6, "shortest_Å": 2.67, "mean_Å": 2.9}}, "charge_e": 2.19, "volume_Å³": 11.4, "moment_μB": 0.0, "atoms_near": "N 0.62 1.46 -1.28; N 0.38 -2.02 -0.48; N -1.26 1.54 0.73; N -1.64 -0.46 -1.44; N 1.20 1.05 1.72; N -1.80 -0.82 1.30; Ti -0.80 0.49 2.51; Ti -1.65 -2.31 0.09; Ti 0.33 2.81 0.33; Ti -0.71 0.91 -2.70; Ti -0.29 -2.01 -2.28; Ti -3.02 0.51 0.19; Al 2.94 0.71 0.90; N 0.23 -1.46 3.02; N 0.42 -0.59 -3.50"}, "at_the_top": {"neighbours": {"Al": {"count": 1, "shortest_Å": 3.11, "mean_Å": 3.11}, "N": {"count": 6, "shortest_Å": 2.03, "mean_Å": 2.23}, "Ti": {"count": 6, "shortest_Å": 2.71, "mean_Å": 2.94}}, "charge_e": 2.25, "volume_Å³": 11.4, "moment_μB": 0.0, "cell's_moment_μB": 1.0, "atoms_near": "N 0.47 1.50 -1.27; N 0.19 -2.05 -0.46; N -1.30 1.48 0.79; N -1.79 -0.42 -1.41; N 1.14 1.01 1.79; N -1.88 -0.85 1.35; Ti -0.86 0.45 2.53; Ti 0.24 2.83 0.32; Ti -1.75 -2.31 0.14; Ti -0.84 0.92 -2.67; Ti -0.45 -2.00 -2.28; Al 2.88 0.61 1.00; Ti -3.10 0.47 0.23; N 3.10 -0.14 -0.68; N 0.15 -1.49 3.07; N 0.29 -0.58 -3.46"}, "moving_most_across_the_top": "N, 3.2 Å from the guest", "at_the_end": {"neighbours": {"Al": {"count": 2, "shortest_Å": 3.24, "mean_Å": 3.28}, "N": {"count": 4, "shortest_Å": 1.97, "mean_Å": 2.05}, "Ti": {"count": 7, "shortest_Å": 3.0, "mean_Å": 3.26}}, "charge_e": 2.3, "volume_Å³": 12.4, "moment_μB": 0.0, "cell's_moment_μB": 0.3}, "jump_Å": 2.9, "neighbours_left_behind": 9, "other_atoms_that_moved_over_1_Å": [], "band": [[0.0, 0.0], [0.1, 0.25], [0.4, 0.06], [0.8, -0.32], [1.1, -0.32], [1.3, -0.23], [1.6, -0.28], [1.9, -0.52], [2.3, -1.05], [2.7, -1.45], [2.9, -1.49]], "moved_with_spin": false, "rise_in_the_cell's_pressure_from_start_to_top_GPa": 0.18, "estimated_change_at_a_relaxed_volume_eV": {"barrier": 0.0}}}, {"hop": 4, "cell": 3, "between_sites_of": "Ti", "substitution_energy_eV": {"r²SCAN": -0.14, "PBEsol": -0.17, "RPBE": -0.13}, "activation_over_the_host's_own_atom_eV": {"r²SCAN": -0.64, "PBEsol": -0.53, "RPBE": -0.59}, "barrier_of_the_host's_own_atom_eV": {"r²SCAN": 0.59, "PBEsol": 0.45, "RPBE": 0.56}, "vacancy's_formation_energy_with_no_guest_eV": {"r²SCAN": 2.75, "PBEsol": 3.31, "RPBE": 2.3}, "in_r²SCAN": {"with_no_vacancy": {"distance_from_the_site_Å": 0.1, "neighbours": {"Al": {"count": 4, "shortest_Å": 2.79, "mean_Å": 2.94}, "N": {"count": 6, "shortest_Å": 2.02, "mean_Å": 2.26}, "Ti": {"count": 5, "shortest_Å": 2.91, "mean_Å": 3.28}}, "charge_e": 2.33, "volume_Å³": 10.7, "moment_μB": 0.0, "cell's_moment_μB": 1.2}, "at_the_start": {"neighbours": {"Al": {"count": 4, "shortest_Å": 2.93, "mean_Å": 3.0}, "N": {"count": 6, "shortest_Å": 2.05, "mean_Å": 2.26}, "Ti": {"count": 5, "shortest_Å": 3.18, "mean_Å": 3.43}}, "charge_e": 2.42, "volume_Å³": 11.4, "moment_μB": 0.0, "cell's_moment_μB": 0.8, "atoms_near": "N -0.10 1.63 -1.25; N -0.32 -1.75 -1.10; N 1.16 -0.28 1.75; N -1.04 1.52 1.46; N 2.26 0.52 -0.50; N -2.57 -0.19 -0.24; Al 2.34 1.18 1.31; Al -1.22 2.71 -0.17; Al -2.10 -1.45 -1.61; Al -0.21 -0.95 2.90; Ti 1.88 2.28 -1.16; N -1.67 -1.86 2.04; Ti -2.84 1.03 1.31; Ti -0.99 -3.20 0.55; Ti 0.41 -1.28 -3.27; N 1.95 2.93 0.73"}, "at_the_top": {"neighbours": {"Al": {"count": 4, "shortest_Å": 2.85, "mean_Å": 3.15}, "N": {"count": 4, "shortest_Å": 2.04, "mean_Å": 2.07}, "Ti": {"count": 7, "shortest_Å": 3.08, "mean_Å": 3.48}}, "charge_e": 2.37, "volume_Å³": 12.5, "moment_μB": 0.0, "cell's_moment_μB": 0.9, "atoms_near": "N -0.55 1.78 -0.83; N -0.98 -1.62 -0.83; N 1.91 0.81 -0.16; N 0.61 -0.03 2.00; Al 1.80 1.46 1.67; Ti 1.44 2.60 -0.83; N -1.65 1.81 1.92; N 1.53 -1.94 -1.98; Al -2.70 -1.15 -1.28; N -3.21 0.04 0.12; Ti -0.17 -1.07 -3.06; Al -1.68 2.80 0.28; Al -0.82 -0.65 3.11; Ti -1.59 -2.98 0.86; Ti 0.19 -3.14 -1.53; Ti 1.79 -1.47 2.68; N 0.22 -3.53 0.39"}, "moving_most_across_the_top": "the guest", "at_the_end": {"neighbours": {"Al": {"count": 1, "shortest_Å": 2.99, "mean_Å": 2.99}, "N": {"count": 6, "shortest_Å": 2.09, "mean_Å": 2.21}, "Ti": {"count": 8, "shortest_Å": 2.9, "mean_Å": 3.22}}, "charge_e": 2.38, "volume_Å³": 11.1, "moment_μB": 0.0, "cell's_moment_μB": 1.1}, "jump_Å": 2.11, "neighbours_left_behind": 7, "other_atoms_that_moved_over_1_Å": [], "band": [[0.0, 0.0], [0.2, 0.12], [0.7, 0.39], [1.2, 0.15], [1.2, 0.25], [1.3, 0.26], [1.8, 0.16], [2.1, -0.01]], "other_bands'_tops_eV": ["0.39"], "moved_with_spin": false, "rise_in_the_cell's_pressure_from_start_to_top_GPa": 0.67, "estimated_change_at_a_relaxed_volume_eV": {"barrier": -0.02}}}], "run_times": ["r²SCAN relaxations and elastic bands in our DFT code, for a hop into a vacancy, 4 runs (119 atoms): 36 to 44 s each on one H200.", "searches for lower electronic states, and single points in r²SCAN, PBEsol and RPBE, in our DFT code, 6 runs (119 to 120 atoms): 34 to 154 s each on one H200.", "a search for paths on the learned potential PET-MAD-S 1.6, 4 runs (119 atoms): 539 to 967 s each on 4 vCPUs (AMD EPYC, Intel Xeon).", "r²SCAN relaxations and elastic bands in our DFT code, for a hop into a vacancy, 4 runs (119 atoms): 31 to 37 s each on one H100.", "searches for lower electronic states, and single points in r²SCAN, PBEsol and RPBE, in our DFT code, 10 runs (119 to 120 atoms): 33 to 200 s each on one H100.", "r²SCAN relaxations in our DFT code, of a guest on the host's site, 4 runs (120 atoms): 138 to 332 s each on 8 vCPUs (Intel Xeon).", "r²SCAN relaxation of an element's crystal in our DFT code, 2 runs (2 atoms): 12 to 15 s each on 8 vCPUs (AMD EPYC).", "PBEsol relaxation of an element's crystal in our DFT code, 2 runs (2 atoms): 8 to 10 s each on 8 vCPUs (AMD EPYC).", "RPBE relaxation of an element's crystal in our DFT code, 2 runs (2 atoms): 8 to 11 s each on 8 vCPUs (AMD EPYC)."]}